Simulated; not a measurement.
{"formula": "Mg6Rh5Au", "space_group": "Cmmm", "property": "Bader charges", "method": {"name": "r²SCAN, with Bader's analysis of the density", "program": "our DFT code", "known_error": "In our tests on over 100 crystals, our DFT code's and VASP's mean charges of an element differed by 0.01 e in the median, and by about 0.3 e at most, in perchlorates, where our DFT code's match a calculation with all the electrons."}, "notes": ["Sites are numbered by element in the order of the structure's list, and are given only where an element's atoms differ by 0.05 e or more.", "A Bader charge is not an oxidation state: in a salt it's usually smaller, and in an alloy it also counts how the atoms share the space.", "Our own script averages the atoms' charges, and gives any maximum of the density on a bond between two like atoms of a non-metal or metalloid to those atoms.", "Electrons between the atoms, as in an electride, count as an atom's unless the density has a maximum there.", "The values leave out spin–orbit coupling."], "values": {"mean_charges_e": {"Mg": 1.59, "Rh": -1.59, "Au": -1.58}, "charges_of_unlike_sites_e": {"Rh1": -1.52, "Rh2": -1.71, "Rh3": -1.51}, "mean_basin_volumes_Å3": {"Mg": 5.2, "Rh": 24.7, "Au": 26.4}}, "structure": {"cell": {"a": 4.392, "b": 13.17, "c": 6.249}, "sites": [["Mg", "4k", 0, 0, 0.2403], ["Mg", "8n", 0, 0.3297, 0.2457], ["Rh", "2b", 0.5, 0, 0], ["Rh", "4i", 0, 0.1656, 0], ["Rh", "4j", 0, 0.1646, 0.5], ["Au", "2c", 0.5, 0, 0.5]], "relaxed_in": "r²SCAN", "starting_structure": "a calculated one from the Alexandria database"}, "ground_state": {"method": "r²SCAN", "program": "our DFT code", "energy_above_hull_meV_per_atom": 0, "magnetic_order": "none"}, "run_times": {"this_property": ["Our DFT code, r²SCAN single point with Bader charges (12 atoms, 480 k-points): 42 s on 4 vCPUs (AMD EPYC)."]}}